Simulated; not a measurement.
{"series": "N on the O site of amorphous SiO₂ in a stack of SiO₂ on Si₃N₄, by its depth at interface 2, Si₃N₄ under SiO₂", "what_changes": "its depth, and with it the local bonds and strain, and the potential of any built-in field, which in a glass is an accident of this small cell", "about": "These values are gathered from the members' own records, and the series may have further members that aren't given here. A pair of members is compared in the methods that have both. The methods disagree on it if two put it in opposite orders, each by more than any stated margin, and it's otherwise too close to tell if one is within that margin. Signs are counted likewise. A percentage is null where the mean size is within the margin. Agreement between methods doesn't show that they're right.", "quantities": [{"quantity": "the level +1/0, in eV over the valence edge of amorphous Si₃N₄", "methods_and_checks": ["Plane-wave PAW DFT, with waves that fade out about a cutoff of 510 eV and end at 561, the one k-point (¼, ¼, ¼) and 0.01 eV of Gaussian smearing. The meta-GGA r²SCAN and the screened hybrid HSE06 each relaxed all the atoms, at a fixed lattice. Each cell is a periodic stack of 200 to 350 atoms or so, and a charge's images are corrected for in a model of layered dielectrics. Each charge has the lowest form that a search found near that site with the charge kept at the defect. Where a level lies outside the stack's gap, one of its charges is only metastable, and may lie several eV over a form that gives its carrier to the bands. A layer's band edges are calculated apart, in the same functional on a k-mesh, and lined up by the potential at its inner atoms. They are the bulk material's, and lack a thin layer's confinement, though a monolayer's are those of the lone sheet. A crystal's have r²SCAN's shift from spin–orbit coupling, which nothing else has, and a glass's lie in the tails of its bands. Against 10 measured levels of dangling bonds at Si and SiC under SiO₂, HSE06 was 0.58 eV off on average (28% of the gap). That failed our check, as it did no better between like cases than predicting no change. On Si its +1/0 levels were on average 0.31 eV too low (28%), and its 0/−1 levels 0.13 eV too high (12%). On SiC those of a C adatom over a second-layer C, which may not be the measured centre, were 2.01 eV too high (62%). Against 46 measured levels of main-group defects in bulk crystals, placed in the middle of such stacks' channels, HSE06 gave a value for 43, and was 0.13 eV off on average (7% of the gap). That missed our marks, but beat predicting no change between like cases. Against 24 measured levels of transition metals placed likewise, HSE06 was 0.18 eV off on average (13% of the gap). That passed our check. Against 9 measured levels in insulators, which are less surely assigned, HSE06 gave a value for 7, and was 0.54 eV off on average (8% of the insulator's calculated gap), mostly too low. That missed our marks, but beat predicting no change between like cases. Against 36 measured valence offsets at insulators, HSE06 was 0.73 eV off on average (36% of their size), mostly too low. That missed our marks, but beat predicting no change between like cases. HSE06's isotropic hyperfine couplings were a median of 22% from 9 measured ones. That missed our marks, but beat predicting no change between like cases."], "members": [{"member": "5.2 Å into the amorphous SiO₂ from interface 2, Si₃N₄ under SiO₂ (at O236, which was bonded to two Si)", "note": "A cell of twice the area moves HSE06's energy of charge −1 by +0.20 eV, so the values aren't converged to better than that.", "HSE06": -1.1, "HISS": -0.93, "TASK": -1.91, "r²SCAN": -1.85}, {"member": "1.4 Å into the amorphous SiO₂ from interface 2, Si₃N₄ under SiO₂ (at O238, which was bonded to two Si)", "HSE06": 0.21, "HISS": 0.5, "TASK": -0.66, "r²SCAN": -0.61}, {"member": "0.3 Å into the amorphous SiO₂ from interface 2, Si₃N₄ under SiO₂ (at O192, which was bonded to two Si)", "HSE06": -1.12, "HISS": -0.85, "TASK": -2.18, "r²SCAN": -1.99}, {"member": "0.3 Å into the amorphous Si₃N₄ from interface 2, Si₃N₄ under SiO₂ (at O250, which was bonded to two Si)", "HSE06": 0.48, "HISS": 0.73, "TASK": -0.41, "r²SCAN": -0.36}], "agreement": {"margin": 0.05, "HISS against HSE06": {"on_each_member's_sign": {"agree": 4, "disagree": 0}, "on_each_pair's_order": {"agree": 5, "disagree": 0, "too_close_to_tell": 1}, "mean_difference": 0.245, "mean_absolute_difference_as_percent_of_the_mean_size": 33.7, "mean_absolute_difference_in_changes_between_members_as_percent_of_their_mean_size": 6.2}, "TASK against HSE06": {"on_each_member's_sign": {"agree": 2, "disagree": 2}, "on_each_pair's_order": {"agree": 5, "disagree": 0, "too_close_to_tell": 1}, "mean_difference": -0.907, "mean_absolute_difference_as_percent_of_the_mean_size": 124.7, "mean_absolute_difference_in_changes_between_members_as_percent_of_their_mean_size": 12.6}, "r²SCAN against HSE06": {"on_each_member's_sign": {"agree": 2, "disagree": 2}, "on_each_pair's_order": {"agree": 5, "disagree": 0, "too_close_to_tell": 1}, "mean_difference": -0.82, "mean_absolute_difference_as_percent_of_the_mean_size": 112.7, "mean_absolute_difference_in_changes_between_members_as_percent_of_their_mean_size": 6.2}}}, {"quantity": "the level 0/−1, in eV over the valence edge of amorphous Si₃N₄", "methods_and_checks": ["Plane-wave PAW DFT, with waves that fade out about a cutoff of 510 eV and end at 561, the one k-point (¼, ¼, ¼) and 0.01 eV of Gaussian smearing. The meta-GGA r²SCAN and the screened hybrid HSE06 each relaxed all the atoms, at a fixed lattice. Each cell is a periodic stack of 200 to 350 atoms or so, and a charge's images are corrected for in a model of layered dielectrics. Each charge has the lowest form that a search found near that site with the charge kept at the defect. Where a level lies outside the stack's gap, one of its charges is only metastable, and may lie several eV over a form that gives its carrier to the bands. A layer's band edges are calculated apart, in the same functional on a k-mesh, and lined up by the potential at its inner atoms. They are the bulk material's, and lack a thin layer's confinement, though a monolayer's are those of the lone sheet. A crystal's have r²SCAN's shift from spin–orbit coupling, which nothing else has, and a glass's lie in the tails of its bands. Against 10 measured levels of dangling bonds at Si and SiC under SiO₂, HSE06 was 0.58 eV off on average (28% of the gap). That failed our check, as it did no better between like cases than predicting no change. On Si its +1/0 levels were on average 0.31 eV too low (28%), and its 0/−1 levels 0.13 eV too high (12%). On SiC those of a C adatom over a second-layer C, which may not be the measured centre, were 2.01 eV too high (62%). Against 46 measured levels of main-group defects in bulk crystals, placed in the middle of such stacks' channels, HSE06 gave a value for 43, and was 0.13 eV off on average (7% of the gap). That missed our marks, but beat predicting no change between like cases. Against 24 measured levels of transition metals placed likewise, HSE06 was 0.18 eV off on average (13% of the gap). That passed our check. Against 9 measured levels in insulators, which are less surely assigned, HSE06 gave a value for 7, and was 0.54 eV off on average (8% of the insulator's calculated gap), mostly too low. That missed our marks, but beat predicting no change between like cases. Against 36 measured valence offsets at insulators, HSE06 was 0.73 eV off on average (36% of their size), mostly too low. That missed our marks, but beat predicting no change between like cases. HSE06's isotropic hyperfine couplings were a median of 22% from 9 measured ones. That missed our marks, but beat predicting no change between like cases."], "members": [{"member": "5.2 Å into the amorphous SiO₂ from interface 2, Si₃N₄ under SiO₂ (at O236, which was bonded to two Si)", "note": "A cell of twice the area moves HSE06's energy of charge −1 by +0.20 eV, so the values aren't converged to better than that.", "HSE06": 0.84, "HISS": 1.6, "TASK": 0.07, "r²SCAN": 0.18}, {"member": "1.4 Å into the amorphous SiO₂ from interface 2, Si₃N₄ under SiO₂ (at O238, which was bonded to two Si)", "HSE06": 1.23, "HISS": 1.77, "TASK": 0.66, "r²SCAN": 0.65}, {"member": "0.3 Å into the amorphous SiO₂ from interface 2, Si₃N₄ under SiO₂ (at O192, which was bonded to two Si)", "HSE06": 0.45, "HISS": 1.01, "TASK": 0.05, "r²SCAN": -0.1}, {"member": "0.3 Å into the amorphous Si₃N₄ from interface 2, Si₃N₄ under SiO₂ (at O250, which was bonded to two Si)", "HSE06": 1.47, "HISS": 2.0, "TASK": 0.9, "r²SCAN": 0.91}], "agreement": {"margin": 0.05, "HISS against HSE06": {"on_each_member's_sign": {"agree": 4, "disagree": 0}, "on_each_pair's_order": {"agree": 6, "disagree": 0}, "mean_difference": 0.598, "mean_absolute_difference_as_percent_of_the_mean_size": 59.9, "mean_absolute_difference_in_changes_between_members_as_percent_of_their_mean_size": 20.6}, "TASK against HSE06": {"on_each_member's_sign": {"agree": 3, "disagree": 0, "too_close_to_tell": 1}, "on_each_pair's_order": {"agree": 5, "disagree": 0, "too_close_to_tell": 1}, "mean_difference": -0.578, "mean_absolute_difference_as_percent_of_the_mean_size": 57.9, "mean_absolute_difference_in_changes_between_members_as_percent_of_their_mean_size": 32.2}, "r²SCAN against HSE06": {"on_each_member's_sign": {"agree": 3, "disagree": 1}, "on_each_pair's_order": {"agree": 6, "disagree": 0}, "mean_difference": -0.587, "mean_absolute_difference_as_percent_of_the_mean_size": 58.9, "mean_absolute_difference_in_changes_between_members_as_percent_of_their_mean_size": 10.1}}}, {"quantity": "the formation energy of charge +1, in eV, with atoms exchanged with their elements and the Fermi level at the valence edge of amorphous Si₃N₄", "methods_and_checks": ["Plane-wave PAW DFT, with waves that fade out about a cutoff of 510 eV and end at 561, the one k-point (¼, ¼, ¼) and 0.01 eV of Gaussian smearing. The meta-GGA r²SCAN and the screened hybrid HSE06 each relaxed all the atoms, at a fixed lattice. Each cell is a periodic stack of 200 to 350 atoms or so, and a charge's images are corrected for in a model of layered dielectrics. Each charge has the lowest form that a search found near that site with the charge kept at the defect. Where a level lies outside the stack's gap, one of its charges is only metastable, and may lie several eV over a form that gives its carrier to the bands. A layer's band edges are calculated apart, in the same functional on a k-mesh, and lined up by the potential at its inner atoms. They are the bulk material's, and lack a thin layer's confinement, though a monolayer's are those of the lone sheet. A crystal's have r²SCAN's shift from spin–orbit coupling, which nothing else has, and a glass's lie in the tails of its bands. Against 10 measured levels of dangling bonds at Si and SiC under SiO₂, HSE06 was 0.58 eV off on average (28% of the gap). That failed our check, as it did no better between like cases than predicting no change. On Si its +1/0 levels were on average 0.31 eV too low (28%), and its 0/−1 levels 0.13 eV too high (12%). On SiC those of a C adatom over a second-layer C, which may not be the measured centre, were 2.01 eV too high (62%). Against 46 measured levels of main-group defects in bulk crystals, placed in the middle of such stacks' channels, HSE06 gave a value for 43, and was 0.13 eV off on average (7% of the gap). That missed our marks, but beat predicting no change between like cases. Against 24 measured levels of transition metals placed likewise, HSE06 was 0.18 eV off on average (13% of the gap). That passed our check. Against 9 measured levels in insulators, which are less surely assigned, HSE06 gave a value for 7, and was 0.54 eV off on average (8% of the insulator's calculated gap), mostly too low. That missed our marks, but beat predicting no change between like cases. Against 36 measured valence offsets at insulators, HSE06 was 0.73 eV off on average (36% of their size), mostly too low. That missed our marks, but beat predicting no change between like cases. HSE06's isotropic hyperfine couplings were a median of 22% from 9 measured ones. That missed our marks, but beat predicting no change between like cases."], "members": [{"member": "5.2 Å into the amorphous SiO₂ from interface 2, Si₃N₄ under SiO₂ (at O236, which was bonded to two Si)", "note": "A cell of twice the area moves HSE06's energy of charge −1 by +0.20 eV, so the values aren't converged to better than that.", "HSE06": 6.41, "HISS": 6.34, "r²SCAN": 7.08}, {"member": "1.4 Å into the amorphous SiO₂ from interface 2, Si₃N₄ under SiO₂ (at O238, which was bonded to two Si)", "HSE06": 4.84, "HISS": 4.68, "r²SCAN": 5.55}, {"member": "0.3 Å into the amorphous SiO₂ from interface 2, Si₃N₄ under SiO₂ (at O192, which was bonded to two Si)", "HSE06": 6.45, "HISS": 6.33, "r²SCAN": 7.22}, {"member": "0.3 Å into the amorphous Si₃N₄ from interface 2, Si₃N₄ under SiO₂ (at O250, which was bonded to two Si)", "HSE06": 4.53, "HISS": 4.41, "r²SCAN": 5.26}], "agreement": {"margin": 0.05, "all methods": {"on_each_member's_sign": {"agree": 4, "disagree": 0}, "on_each_pair's_order": {"agree": 5, "disagree": 0, "too_close_to_tell": 1}}, "HISS against HSE06": {"on_each_member's_sign": {"agree": 4, "disagree": 0}, "on_each_pair's_order": {"agree": 5, "disagree": 0, "too_close_to_tell": 1}, "mean_difference": -0.118, "mean_absolute_difference_as_percent_of_the_mean_size": 2.1, "mean_absolute_difference_in_changes_between_members_as_percent_of_their_mean_size": 3.7}, "r²SCAN against HSE06": {"on_each_member's_sign": {"agree": 4, "disagree": 0}, "on_each_pair's_order": {"agree": 5, "disagree": 0, "too_close_to_tell": 1}, "mean_difference": 0.72, "mean_absolute_difference_as_percent_of_the_mean_size": 13.0, "mean_absolute_difference_in_changes_between_members_as_percent_of_their_mean_size": 4.4}}}, {"quantity": "the formation energy of charge 0, in eV, with atoms exchanged with their elements", "methods_and_checks": ["Plane-wave PAW DFT, with waves that fade out about a cutoff of 510 eV and end at 561, the one k-point (¼, ¼, ¼) and 0.01 eV of Gaussian smearing. The meta-GGA r²SCAN and the screened hybrid HSE06 each relaxed all the atoms, at a fixed lattice. Each cell is a periodic stack of 200 to 350 atoms or so, and a charge's images are corrected for in a model of layered dielectrics. Each charge has the lowest form that a search found near that site with the charge kept at the defect. Where a level lies outside the stack's gap, one of its charges is only metastable, and may lie several eV over a form that gives its carrier to the bands. A layer's band edges are calculated apart, in the same functional on a k-mesh, and lined up by the potential at its inner atoms. They are the bulk material's, and lack a thin layer's confinement, though a monolayer's are those of the lone sheet. A crystal's have r²SCAN's shift from spin–orbit coupling, which nothing else has, and a glass's lie in the tails of its bands. Against 10 measured levels of dangling bonds at Si and SiC under SiO₂, HSE06 was 0.58 eV off on average (28% of the gap). That failed our check, as it did no better between like cases than predicting no change. On Si its +1/0 levels were on average 0.31 eV too low (28%), and its 0/−1 levels 0.13 eV too high (12%). On SiC those of a C adatom over a second-layer C, which may not be the measured centre, were 2.01 eV too high (62%). Against 46 measured levels of main-group defects in bulk crystals, placed in the middle of such stacks' channels, HSE06 gave a value for 43, and was 0.13 eV off on average (7% of the gap). That missed our marks, but beat predicting no change between like cases. Against 24 measured levels of transition metals placed likewise, HSE06 was 0.18 eV off on average (13% of the gap). That passed our check. Against 9 measured levels in insulators, which are less surely assigned, HSE06 gave a value for 7, and was 0.54 eV off on average (8% of the insulator's calculated gap), mostly too low. That missed our marks, but beat predicting no change between like cases. Against 36 measured valence offsets at insulators, HSE06 was 0.73 eV off on average (36% of their size), mostly too low. That missed our marks, but beat predicting no change between like cases. HSE06's isotropic hyperfine couplings were a median of 22% from 9 measured ones. That missed our marks, but beat predicting no change between like cases."], "members": [{"member": "5.2 Å into the amorphous SiO₂ from interface 2, Si₃N₄ under SiO₂ (at O236, which was bonded to two Si)", "note": "A cell of twice the area moves HSE06's energy of charge −1 by +0.20 eV, so the values aren't converged to better than that.", "HSE06": 5.31, "HISS": 5.41, "r²SCAN": 5.23}, {"member": "1.4 Å into the amorphous SiO₂ from interface 2, Si₃N₄ under SiO₂ (at O238, which was bonded to two Si)", "HSE06": 5.05, "HISS": 5.18, "r²SCAN": 4.94}, {"member": "0.3 Å into the amorphous SiO₂ from interface 2, Si₃N₄ under SiO₂ (at O192, which was bonded to two Si)", "HSE06": 5.33, "HISS": 5.48, "r²SCAN": 5.23}, {"member": "0.3 Å into the amorphous Si₃N₄ from interface 2, Si₃N₄ under SiO₂ (at O250, which was bonded to two Si)", "HSE06": 5.01, "HISS": 5.14, "r²SCAN": 4.9}], "agreement": {"margin": 0.05, "all methods": {"on_each_member's_sign": {"agree": 4, "disagree": 0}, "on_each_pair's_order": {"agree": 4, "disagree": 0, "too_close_to_tell": 2}}, "HISS against HSE06": {"on_each_member's_sign": {"agree": 4, "disagree": 0}, "on_each_pair's_order": {"agree": 4, "disagree": 0, "too_close_to_tell": 2}, "mean_difference": 0.128, "mean_absolute_difference_as_percent_of_the_mean_size": 2.5, "mean_absolute_difference_in_changes_between_members_as_percent_of_their_mean_size": 12.3}, "r²SCAN against HSE06": {"on_each_member's_sign": {"agree": 4, "disagree": 0}, "on_each_pair's_order": {"agree": 4, "disagree": 0, "too_close_to_tell": 2}, "mean_difference": -0.1, "mean_absolute_difference_as_percent_of_the_mean_size": 1.9, "mean_absolute_difference_in_changes_between_members_as_percent_of_their_mean_size": 8.2}}}, {"quantity": "the formation energy of charge −1, in eV, with atoms exchanged with their elements and the Fermi level at the valence edge of amorphous Si₃N₄", "methods_and_checks": ["Plane-wave PAW DFT, with waves that fade out about a cutoff of 510 eV and end at 561, the one k-point (¼, ¼, ¼) and 0.01 eV of Gaussian smearing. The meta-GGA r²SCAN and the screened hybrid HSE06 each relaxed all the atoms, at a fixed lattice. Each cell is a periodic stack of 200 to 350 atoms or so, and a charge's images are corrected for in a model of layered dielectrics. Each charge has the lowest form that a search found near that site with the charge kept at the defect. Where a level lies outside the stack's gap, one of its charges is only metastable, and may lie several eV over a form that gives its carrier to the bands. A layer's band edges are calculated apart, in the same functional on a k-mesh, and lined up by the potential at its inner atoms. They are the bulk material's, and lack a thin layer's confinement, though a monolayer's are those of the lone sheet. A crystal's have r²SCAN's shift from spin–orbit coupling, which nothing else has, and a glass's lie in the tails of its bands. Against 10 measured levels of dangling bonds at Si and SiC under SiO₂, HSE06 was 0.58 eV off on average (28% of the gap). That failed our check, as it did no better between like cases than predicting no change. On Si its +1/0 levels were on average 0.31 eV too low (28%), and its 0/−1 levels 0.13 eV too high (12%). On SiC those of a C adatom over a second-layer C, which may not be the measured centre, were 2.01 eV too high (62%). Against 46 measured levels of main-group defects in bulk crystals, placed in the middle of such stacks' channels, HSE06 gave a value for 43, and was 0.13 eV off on average (7% of the gap). That missed our marks, but beat predicting no change between like cases. Against 24 measured levels of transition metals placed likewise, HSE06 was 0.18 eV off on average (13% of the gap). That passed our check. Against 9 measured levels in insulators, which are less surely assigned, HSE06 gave a value for 7, and was 0.54 eV off on average (8% of the insulator's calculated gap), mostly too low. That missed our marks, but beat predicting no change between like cases. Against 36 measured valence offsets at insulators, HSE06 was 0.73 eV off on average (36% of their size), mostly too low. That missed our marks, but beat predicting no change between like cases. HSE06's isotropic hyperfine couplings were a median of 22% from 9 measured ones. That missed our marks, but beat predicting no change between like cases."], "members": [{"member": "5.2 Å into the amorphous SiO₂ from interface 2, Si₃N₄ under SiO₂ (at O236, which was bonded to two Si)", "note": "A cell of twice the area moves HSE06's energy of charge −1 by +0.20 eV, so the values aren't converged to better than that.", "HSE06": 6.14, "HISS": 7.01, "r²SCAN": 5.41}, {"member": "1.4 Å into the amorphous SiO₂ from interface 2, Si₃N₄ under SiO₂ (at O238, which was bonded to two Si)", "HSE06": 6.29, "HISS": 6.95, "r²SCAN": 5.59}, {"member": "0.3 Å into the amorphous SiO₂ from interface 2, Si₃N₄ under SiO₂ (at O192, which was bonded to two Si)", "HSE06": 5.77, "HISS": 6.48, "r²SCAN": 5.12}, {"member": "0.3 Å into the amorphous Si₃N₄ from interface 2, Si₃N₄ under SiO₂ (at O250, which was bonded to two Si)", "HSE06": 6.48, "HISS": 7.15, "r²SCAN": 5.81}], "agreement": {"margin": 0.05, "all methods": {"on_each_member's_sign": {"agree": 4, "disagree": 0}, "on_each_pair's_order": {"agree": 5, "disagree": 1}}, "HISS against HSE06": {"on_each_member's_sign": {"agree": 4, "disagree": 0}, "on_each_pair's_order": {"agree": 5, "disagree": 1}, "mean_difference": 0.728, "mean_absolute_difference_as_percent_of_the_mean_size": 11.8, "mean_absolute_difference_in_changes_between_members_as_percent_of_their_mean_size": 29.4}, "r²SCAN against HSE06": {"on_each_member's_sign": {"agree": 4, "disagree": 0}, "on_each_pair's_order": {"agree": 6, "disagree": 0}, "mean_difference": -0.688, "mean_absolute_difference_as_percent_of_the_mean_size": 11.1, "mean_absolute_difference_in_changes_between_members_as_percent_of_their_mean_size": 11.8}}}]}